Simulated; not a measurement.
{"fragment": "SiCH2CHCH2", "formula": "SiC3H5", "face": "CoSi₂(110)", "about": "Part of a network of reactions for the thermal atomic layer deposition of CoSi2 on itself. The slab was cut from the crystal at rev-vdW-DF2's lattice (a = 5.349 Å), and is 7.6 Å thick, with its lowest 60% of atoms held and Co and Si outermost. In rev-vdW-DF2 its surface energy is 16% above that of the lowest face that was tried, (111), at chemical potentials midway between those of the film's equilibria with its two neighbouring solids. In rev-vdW-DF2's tests of this slab with Cl, CO and an adatom, a finer k-mesh than the energies' moved an energy of adsorption by up to 0.03 eV (1.8%), a wider cell (where the site was the same) by 0.02 eV (1.3%), and more held layers by 0.03 eV (1.8%), where the percentages are of those energies' mean size.", "method": "Plane-wave PAW DFT. rev-vdW-DF2 made the structures and vibrations, from starts that learned potentials proposed, and r²SCAN+rVV10, optB88-vdW and RPBE are single points on those structures. optB88-vdW is close kin to rev-vdW-DF2, so their agreement shows little, and RPBE has no dispersion, so it binds large fragments too weakly. A star marks what is adsorbed. Each fragment is alone in its cell on a clean face, where a film that grows is crowded and rough. Energies are electronic, with no zero-point energy unless they say so. The slab is Co30Si60, with its lowest 54 atoms held, in a cell of 1.21 nm² by 25 Å, with a dipole correction. Its k-mesh is 2×2 shifted for structures and 3×3 shifted for energies, which are extrapolated from a Gaussian smearing of 0.2 eV. Each energy had a search for lower electronic states. rev-vdW-DF2's also tested for a magnet, and the other methods have spin only where it found one. Free molecules and solids were relaxed in rev-vdW-DF2 too, in cells and meshes of their own, and each method has one cutoff for them and the slab. Atoms count as bonded within 1.22 times the sum of their covalent radii plus 0.1 Å, and hollows of different stacking aren't told apart. Wavenumbers are with the slab held still, so by the reduced mass the stretch of a bond to one of its atoms is too low, by up to about half where that atom is much the lighter.", "search": "The learned potential PET-MAD relaxed 112 starts, which were made by docking it at random sites. It then tried 64 changes to the lowest. Another learned potential relaxed 144 more starts. DFT relaxed 5 of the proposed structures.", "known_errors": ["Against 9 binding energies of H, O and small molecules on Ru, Rh and Ir, derived from measurements, the mean absolute error was 0.33 eV (29% of the mean size) in rev-vdW-DF2, 0.49 (43%) in r²SCAN+rVV10, 0.33 (29%) in optB88-vdW and 0.29 (25%) in RPBE. In rev-vdW-DF2, all of them were too strong. RPBE's error is mostly that of NH₃ and two alkanes, which it binds too weakly or not at all. In rev-vdW-DF2, 7 differences between them of over 0.2 eV (0.61 on average) were 25% off, and 100% had the right sign. So rev-vdW-DF2 missed our pass mark (0.2 eV and 25%, with differences under 50% off and 85% right in sign). Trends between faces are barely tested. No measured case had a halogen, a precursor or a large ligand, or was on Mo or a compound.", "A random 75 early fragments were searched again, about three times as hard and from another seed. In rev-vdW-DF2 that found a state over 0.1 eV lower (3% of a mean formation energy) in 6 of them, by at most 0.8 eV. The larger ones among them had had about 50 to 65 starts on PET-MAD, where later ones have 112."], "first_starts_that_became_something_else_on_PET-MAD": {"cyclo[CH(CH2)CH2Si]*": 6, "CH2CHCH2* + Si*": 4, "[CH2]1[CH]2[CH2][Si]12*": 3}, "formation_energy_eV": {"reaction": "3 CH4(g) + SiH4(g) → SiCH2CHCH2* + 5.5 H2(g)", "rev-vdW-DF2": 1.73, "r²SCAN+rVV10": 1.85, "optB88-vdW": 1.94, "RPBE": 2.8, "range": "1.07 eV, 51% of their mean size (0.21 eV without RPBE)", "signs": "agree"}, "in_rev-vdW-DF2": {"bonded": "C to 1 Co (×2); Si to 2 Co and 4 Si", "bonds_to_the_slab_Å": {"C1–Co(s)": [2.2], "C4–Co(s)": [2.28], "Si9–Co(s)": [2.52, 2.56], "Si9–Si(s)": [2.58, 2.6, 2.6, 2.65]}, "own_bonds_Å": {"C1–H2": 1.09, "C1–H3": 1.09, "C1–C4": 1.39, "C4–H5": 1.09, "C4–C6": 1.51, "C6–H7": 1.1, "C6–H8": 1.1, "C6–Si9": 1.91}, "bader_charge_e": 0.13, "bader_charges_e": {"C1": -0.14, "H2": 0.05, "H3": 0.04, "C4": -0.1, "H5": 0.05, "C6": -0.63, "H7": 0.03, "H8": 0.04, "Si9": 0.79}, "work_function_eV": {"clean": 5.09, "with_it": 4.43}, "d_band_centre_of_the_bonded_atoms_when_clean_eV": -1.17, "largest_move_of_a_slab_atom_Å": 0.44, "wavenumbers_cm-1": "101 117 128 178 193 220 295 401 422 652 712 747 877 910 913 991 1065 1152 1237 1367 1394 1484 2969 3021 3029 3054 3110", "poses_and_their_eV_above_it_on_the_structures_mesh": [["C to 1 Co (×2); Si to 2 Co and 4 Si", 0.0], ["C to 1 Co (×2); Si to 2 Co and 4 Si", 0.02], ["C to 1 Si (×2); Si to 3 Co and 4 Si", 0.03], ["C to 1 Si (×2); Si to 3 Co and 4 Si", 0.18]], "structure_Å": "C1 0.00 0.00 2.36; H2 0.87 0.66 2.41; H3 0.19 -1.05 2.59; C4 -1.27 0.53 2.53; H5 -1.38 1.61 2.61; C6 -2.49 -0.29 2.89; H7 -2.23 -1.23 3.40; H8 -3.20 0.27 3.51; Si9 -3.11 -0.60 1.12; Co(s) -0.82 0.21 0.32; Co(s) -5.26 -1.35 0.06; Si(s) -4.87 0.94 0.04; Si(s) -3.56 -2.92 0.02; Si(s) -2.54 1.72 -0.03; Si(s) -1.26 -2.07 0.02"}, "run_times": ["a search for a fragment's poses with the learned potential PET-MAD (99 atoms): 941 s on 16 vCPUs (Intel Xeon).", "relaxations with a learned potential, and not DFT (99 atoms): 21 s on one shared H100.", "rev-vdW-DF2 relaxation of a slab, 6 runs (90 to 99 atoms): 25 to 150 s each on 16 vCPUs (AMD EPYC, Intel Xeon).", "rev-vdW-DF2 single point on a slab, with a search for lower electronic states, 4 runs (90 to 99 atoms): 59 to 470 s each on 16 vCPUs (AMD EPYC, Intel Xeon).", "r²SCAN+rVV10 single point on a slab, with a search for lower electronic states, 2 runs (90 to 99 atoms): 132 to 293 s each on 16 vCPUs (AMD EPYC).", "optB88-vdW single point on a slab, with a search for lower electronic states, 2 runs (90 to 99 atoms): 114 to 154 s each on 16 vCPUs (Intel Xeon).", "RPBE single point on a slab, with a search for lower electronic states, 2 runs (90 to 99 atoms): 34 to 38 s each on 16 vCPUs (AMD EPYC).", "rev-vdW-DF2 force constants of an adsorbate by finite differences in the DFT code, 2 runs (99 atoms): 608 to 743 s each on 16 vCPUs (AMD EPYC, Intel Xeon)."]}